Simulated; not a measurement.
{"formula": "FrAg4Cl7", "space_group": "Immm", "property": "electric field gradients and quadrupole couplings", "method": {"name": "r²SCAN+rVV10", "program": "dft", "known_error": "In our tests on 74 crystals, none a known magnet or with a U, 83 quadrupole couplings lay typically 10% from the measured ones, but small ones can be far off, and in four salts with nearly degenerate d orbitals Fe's Mössbauer splittings were mostly 1.6 to 3 times too large."}, "notes": ["The gradients are for atoms at rest. Vzz is the tensor's principal value of largest size. A coupling is the size of eQVzz/h, for the isotope's tabulated quadrupole moment Q (Stone, IAEA, INDC(NDS)-0833, 2021). A site's number counts its element's sites in the structure's order.", "We haven't compared a gradient at Fr with measurement, so the known error doesn't cover it.", "The gradients are those of the magnetic state, whose order, uneven filling of the orbitals or slight distortion can give a site a gradient or an asymmetry that the structure's symmetry forbids. Where it makes a site's atoms differ, the largest is given. An NQR line leaves out the hyperfine field of that order, which would split it.", "The values leave out spin–orbit coupling.", "The remaining notes are on the crystal's structure and ground state.", "Nearly all the compounds of Fr from which the hull is built are copies of like elements' compounds, so a missing competing phase is likelier than usual.", "Without a U, r²SCAN+rVV10 can turn an insulating oxide or halide with moments into a metal.", "r²SCAN+rVV10 can give a metal moments that are too large, or that the real one lacks, and can choose the wrong order."], "caution": "Some of these results are doubtful; see the notes after them.", "structure": {"cell": {"a": 5.266, "b": 5.59, "c": 20.183}, "sites": [["Fr", "2a", 0, 0, 0], ["Ag", "4i", 0, 0, 0.3785], ["Ag", "4j", 0.5, 0, 0.2486], ["Cl", "2c", 0.5, 0.5, 0], ["Cl", "4i", 0, 0, 0.2521], ["Cl", "4j", 0.5, 0, 0.1239], ["Cl", "4j", 0.5, 0, 0.3754]], "relaxed_in": "r²SCAN+rVV10", "starting_structure": "a guess, made by putting other elements into another crystal's structure, with its cell estimated from like compounds, by learned potentials and a fit to DFT's volumes"}, "values": {"sites": {"Fr": {"Vzz_1e21_V_per_m2": -6.19, "asymmetry": 0.5}, "Ag1": {"Vzz_1e21_V_per_m2": -1.98, "asymmetry": 0.63}, "Ag2": {"Vzz_1e21_V_per_m2": 5.06, "asymmetry": 0.06}, "Cl1": {"Vzz_1e21_V_per_m2": 23.0, "asymmetry": 0.01, "Vzz_axis": "along c (towards a neighbouring Ag)", "isotope": "35Cl", "quadrupole_coupling_size_MHz": 45.5, "highest_NQR_line_MHz": 22.8}, "Cl2": {"Vzz_1e21_V_per_m2": 6.12, "asymmetry": 0.65, "Vzz_axis": "along a (towards a neighbouring Ag)", "isotope": "35Cl", "quadrupole_coupling_size_MHz": 12.1, "highest_NQR_line_MHz": 6.46}, "Cl3": {"Vzz_1e21_V_per_m2": -11.2, "asymmetry": 0.03, "Vzz_axis": "along a", "isotope": "35Cl", "quadrupole_coupling_size_MHz": 22.2, "highest_NQR_line_MHz": 11.1}, "Cl4": {"Vzz_1e21_V_per_m2": -13.1, "asymmetry": 0.7, "Vzz_axis": "along b", "isotope": "35Cl", "quadrupole_coupling_size_MHz": 25.8, "highest_NQR_line_MHz": 13.9}}}, "ground_state": {"method": "r²SCAN+rVV10", "program": "dft", "energy_above_hull_meV_per_atom": 11, "magnetic_order": "ferromagnetic", "kind_of_order_is_decided_in_this_method": false}, "notes_on_the_results": {"notes": ["By Löwdin's projections, Cl1's p orbital along the axis of Vzz holds 1.62 electrons, and the two across it 1.96 each on average; Cl3's p orbital along the axis of Vzz holds 1.97 electrons, and the two across it 1.81 each on average; Cl4's p orbital along the axis of Vzz holds 1.97 electrons, and the two across it 1.79 each on average. These counts move charge from anions to cations, so they compare only between sites with like neighbours, and to about 0.03 electron. In our tests such counts followed large changes of a gradient, but not always those of about 10%.", "At Fr, Ag1 and Ag2, a coarser mesh of k-points may change the gradient by up to a quarter, or by 0.04 × 10²¹ V/m² where it is small.", "The remaining notes are on the crystal's structure and ground state.", "The magnetic order is undecided, since the lowest states are too close to rank with confidence."]}, "run_times": {"this_property": ["r²SCAN+rVV10 single point with electric field gradients, 2 runs (12 atoms, spin-polarised): 78 s (320 k-points) and 1.9 min (720 k-points) on 16 vCPUs (Intel Xeon).", "r²SCAN+rVV10 single point (12 atoms, 320 k-points, spin-polarised): 71 s on 16 vCPUs (Intel Xeon).", "Together these used 70 vCPU-minutes."]}}